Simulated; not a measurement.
{"formula": "Al2GeO", "space_group": "I-42d", "property": "shifts of the vibrations at Γ with pressure", "method": {"name": "harmonic modes at Γ, from force constants by perturbation theory in r²SCAN, in cells with 2% less and more volume, with the shape and atoms relaxed", "program": "The DFT code, with our own scripts for the modes and their slopes", "known_error": "In our only test on a metal, Sb, the slope was nearly twice the measured one, while in 14 insulators without moments, half of 62 measured slopes, all under 10 cm⁻¹ per GPa, were met within 0.4."}, "notes": ["A Grüneisen parameter is −d ln ν/d ln V, and a slope is that times the frequency over the bulk modulus, both at zero pressure and 0 K.", "In our tests, two codes' Grüneisen parameters differed by up to 0.15 for lines above 170 cm⁻¹, and mostly by up to 0.4 for those from 90 to 150, and none under 90 was compared. For a line near 90 cm⁻¹ that pressure softens fast, they were −5.9 and −4.4.", "In our tests on 20 non-magnetic metals in r²SCAN, 1.5 times the k-points along each axis changed the highest line's Grüneisen parameter by 3% or less in 18, and by 10 and 14% in the other two.", "The k-points can move a metal's low modes far: in our tests a denser mesh raised one by half in one metal, and made a large imaginary one real in another.", "Wavevectors q are in the reciprocal axes of the conventional cell."], "caution": "Some of these results are doubtful; see the notes after them.", "structure": {"cell": {"a": 4.888, "c": 10.532}, "sites": [["Al", "8d", 0.3388, 0.25, 0.125], ["Ge", "4a", 0, 0, 0], ["O", "4b", 0, 0, 0.5]], "relaxed_in": "r²SCAN", "starting_structure": "a guess, made by putting other elements into a known structure and scaling its cell"}, "values": {"highest_mode_slope_cm-1_per_GPa": 7.5, "highest_mode_gruneisen_parameter": 1.59, "least_gruneisen_parameter_of_modes_from_50_cm-1": -3.0, "modes": [{"frequency_cm-1": 88, "symmetry": "E", "allowed_in": "Raman and infrared", "gruneisen_parameter": -3.0, "slope_cm-1_per_GPa": -2.7, "kinetic_energy_and_motion": "Ge 65%, Al 33%"}, {"frequency_cm-1": 120, "symmetry": "B1", "allowed_in": "Raman", "gruneisen_parameter": -1.1, "slope_cm-1_per_GPa": -1.3, "kinetic_energy_and_motion": "Ge 54%, Al 33%"}, {"frequency_cm-1": 190, "symmetry": "B2", "allowed_in": "Raman and infrared", "gruneisen_parameter": 0.9, "slope_cm-1_per_GPa": 1.8, "kinetic_energy_and_motion": "Al 45%, Ge 34%, O 20%"}, {"frequency_cm-1": 199, "symmetry": "E", "allowed_in": "Raman and infrared", "gruneisen_parameter": 1.56, "slope_cm-1_per_GPa": 3.2, "kinetic_energy_and_motion": "Al 74%, Ge 17%"}, {"frequency_cm-1": 248, "symmetry": "B1", "allowed_in": "Raman", "gruneisen_parameter": 2.62, "slope_cm-1_per_GPa": 6.6, "kinetic_energy_and_motion": "O 49%, Ge 39%"}, {"frequency_cm-1": 270, "symmetry": "A1", "allowed_in": "Raman", "gruneisen_parameter": 1.1, "slope_cm-1_per_GPa": 3.0, "kinetic_energy_and_motion": "Al 100%"}, {"frequency_cm-1": 309, "symmetry": "E", "allowed_in": "Raman and infrared", "gruneisen_parameter": 0.79, "slope_cm-1_per_GPa": 2.5, "kinetic_energy_and_motion": "Al 48%, Ge 31%, O 21%"}, {"frequency_cm-1": 338, "symmetry": "E", "allowed_in": "Raman and infrared", "gruneisen_parameter": 0.94, "slope_cm-1_per_GPa": 3.2, "kinetic_energy_and_motion": "Al 67%, Ge 31%"}, {"frequency_cm-1": 364, "symmetry": "A2", "allowed_in": "neither Raman nor infrared", "gruneisen_parameter": 0.85, "slope_cm-1_per_GPa": 3.1, "kinetic_energy_and_motion": "Al 100%"}, {"frequency_cm-1": 366, "symmetry": "B1", "allowed_in": "Raman", "gruneisen_parameter": 2.71, "slope_cm-1_per_GPa": 10.1, "kinetic_energy_and_motion": "Al 54%, O 38%; stretches Al–O"}, {"frequency_cm-1": 372, "symmetry": "B2", "allowed_in": "Raman and infrared", "gruneisen_parameter": 2.01, "slope_cm-1_per_GPa": 7.6, "kinetic_energy_and_motion": "Al 55%, O 37%; stretches Al–O"}, {"frequency_cm-1": 390, "symmetry": "E", "allowed_in": "Raman and infrared", "gruneisen_parameter": 2.34, "slope_cm-1_per_GPa": 9.2, "kinetic_energy_and_motion": "O 79%, Al 16%; stretches Al–O"}, {"frequency_cm-1": 401, "symmetry": "B2", "allowed_in": "Raman and infrared", "gruneisen_parameter": 3.07, "slope_cm-1_per_GPa": 12.5, "kinetic_energy_and_motion": "Al 62%, O 32%; stretches Al–O"}, {"frequency_cm-1": 418, "symmetry": "E", "allowed_in": "Raman and infrared", "gruneisen_parameter": 1.65, "slope_cm-1_per_GPa": 7.0, "kinetic_energy_and_motion": "O 76%, Al 24%; stretches Al–O"}, {"frequency_cm-1": 464, "symmetry": "A2", "allowed_in": "neither Raman nor infrared", "gruneisen_parameter": 1.59, "slope_cm-1_per_GPa": 7.5, "kinetic_energy_and_motion": "Al 100%; stretches Al–O"}], "bulk_modulus_GPa": 98, "percent_change_of_axes_for_1_percent_of_volume": {"a": 0.39, "c": 0.21}}, "ground_state": {"method": "r²SCAN", "program": "dft", "energy_above_hull_meV_per_atom": 376, "magnetic_order": "none"}, "notes_on_the_results": {"notes": ["If it's really a metal, free electrons largely hide the infrared lines.", "Its harmonic spectrum, by frozen waves, has a mode of 55i cm⁻¹ at q = (1/4, 1/4, 0), so the crystal may distort at 0 K, and all of this is for the undistorted structure.", "The remaining notes are on the crystal's structure and ground state.", "The crystal's relaxation moved far from the starting structure.", "The ground state's bands, in r²SCAN, touch or overlap only slightly, and that functional can close a real gap."]}, "run_times": {"this_property": ["r²SCAN relaxation in a fixed cell, 7 runs (8 atoms, 800 k-points): from 8 s (2 steps) to 16 s (3 steps) on 16 vCPUs, summing to 75 s.", "r²SCAN DFPT Γ-point phonons with their ground state, 3 runs (8 atoms, 800 k-points): 2.9 to 3.5 min each on 16 vCPUs (AMD EPYC), summing to 10 min.", "Together these used 3.0 vCPU-hours."]}}